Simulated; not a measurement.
{"formula": "Sn4Sb2AsSe", "space_group": "Fmm2", "property": "electric field gradients and quadrupole couplings", "method": {"name": "r²SCAN+rVV10", "program": "dft", "known_error": "In our tests on 74 crystals, 83 quadrupole couplings of various elements lay typically 10% from the measured ones, and within 25% four times in five, though small ones can be far off."}, "notes": ["Spin–orbit coupling is left out, which can move the gradients at and beside Sn and Sb. In our tests it moved some heavy elements' by next to nothing, and Bi's in Bi₂Se₃ by over half."], "caution": "Some of these results are doubtful; see the notes after them.", "structure": {"cell": {"a": 8.398, "b": 11.981, "c": 8.64}, "sites": [["Sn", "8c", 0, 0.236, 0], ["Sn", "8d", 0.25, 0, 0.2136], ["Sb", "8b", 0.25, 0.25, 0.2571], ["As", "4a", 0, 0, 0.9993], ["Se", "4a", 0, 0, 0.5049]], "relaxed_in": "r²SCAN+rVV10", "starting_structure": "a calculated one from the Alexandria database"}, "values": {"sites": null}, "ground_state": {"method": "r²SCAN+rVV10", "program": "dft", "energy_above_hull_meV_per_atom": 36, "magnetic_order": "none"}, "notes_on_the_results": {"notes": ["The gradients are for atoms at rest. Vzz is the tensor's principal value of largest size, in 10²¹ V/m², and η its asymmetry. C_Q is the size of eQVzz/h, for ⁷⁵As, which has spin 3/2 and Q = +311 mb (Stone, IAEA, INDC(NDS)-0833, 2021). A site's number counts its element's sites in the structure's order. None is given as a value, since a gradient at As didn't settle.", "The gradient at As didn't settle, since its Vzz of about −0.84 changes by 0.33 on a coarser mesh of k-points.", "Vzz at other sites: Sn1 +11.4, Sn2 +11.0, Sb +3.55, Se −6.19. Vzz at Sb is unsure, since it changes much with the k-points.", "At another element's site that isn't called unsure, a coarser mesh of k-points may change the gradient by up to a quarter, or by 0.04 × 10²¹ V/m² where it is small."]}, "run_times": {"this_property": ["r²SCAN+rVV10 single point with electric field gradients, 2 runs (8 atoms): 14 s (972 k-points) and 43 s (2,025 k-points) on 16 vCPUs."]}}